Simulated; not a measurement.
{"formula": "Ba4SnSb", "space_group": "I4_1/amd", "property": "a calculation that gave no result", "of": {"calculation": "magnetocrystalline anisotropy", "settings": {"functional": "r2SCAN", "self-consistent": false}}, "method": {"name": "magnetocrystalline anisotropy, for the crystal as relaxed in r²SCAN", "program": "dft"}, "caution": "The crystal's structure or ground state is in some doubt; see the notes after the results.", "structure": {"origin_choice": 2, "cell": {"a": 8.329, "c": 16.69}, "sites": [["Ba", "16f", 0.2478, 0, 1], ["Sn", "4a", 0, 0.75, 0.125], ["Sb", "4b", 0, 0.25, 0.375]], "relaxed_in": "r²SCAN", "starting_structure": "a calculated one from the Alexandria database"}, "ground_state": {"method": "r²SCAN", "program": "dft", "energy_above_hull_meV_per_atom": 25, "magnetic_order": "ferromagnetic"}, "notes_on_the_results": {"notes": ["The anisotropy is not settled, since the spins' response to spin–orbit coupling could not be solved.", "The remaining notes are on the crystal's structure and ground state.", "DFT often gives a metal weak moments that the real one lacks, so this one's may not be real."]}, "run_times": {"this_calculation": ["r²SCAN single point with force-theorem magnetic anisotropy, stopped by an error (12 atoms, 75 k-points, spin-polarised): 51 s on 16 vCPUs (AMD EPYC)."]}}